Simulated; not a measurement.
{"formula": "La2Zr2O5S2", "space_group": "I4/mmm", "property": "phonon spectrum", "method": {"name": "harmonic phonons by finite displacements in r²SCAN", "program": "The DFT code for the forces and phonopy 4.13 for the interpolation, with our own scripts for the force constants and sums", "known_error": "In our tests of r²SCAN on insulators without moments, the highest optical frequency at Γ, without any longitudinal shift, was typically 1.3% from the measured one (91 crystals) and the entropy at 298 K 1.2% (62), with nine in ten within about 6 and 4%, but one soft polar mode was 30% too low."}, "notes": ["The force constants are from frozen waves at 4 distinct wavevectors, on a superlattice that is at least 8 Å across.", "The LO–TO splitting is from Born charges and ε∞ found by perturbation theory with r²SCAN.", "The optical frequencies at Γ are without the shift of the longitudinal modes.", "The sums over the modes are given whether or not the crystal survives to each temperature, and leave out anharmonicity and thermal expansion.", "An instability between the calculated wavevectors could be missed, as could a weak one to a uniform strain.", "The Debye temperature is that of a Debye spectrum with the same mean frequency, and can lie far from the usual one, which rests on the sound waves.", "The dispersion's lines are in the reciprocal axes of the conventional cell, and run from Γ up to the wave that doubles the primitive cell. A point with * is interpolated, which is least sure for the lowest branches, and can make a real mode imaginary. At ζ = 0 the longitudinal modes have their shift for that direction. On a superlattice under 10 Å across, a low mode with * can be off by half or more, as one was in our test of HfVGe. Here the interpolation may well make the lowest modes too soft.", "Wavevectors q are in the reciprocal axes of the conventional cell.", "The remaining notes are on the crystal's structure and ground state.", "The gap in r²SCAN is typically 20 to 30% too narrow, by our tests."], "caution": "Some of these results are doubtful; see the notes after them.", "structure": {"cell": {"a": 4.043, "c": 24.228}, "sites": [["La", "4e", 0, 0, 0.3293], ["Zr", "4e", 0, 0, 0.0806], ["O", "2a", 0, 0, 0], ["O", "8g", 0, 0.5, 0.1031], ["S", "4e", 0, 0, 0.2044]], "relaxed_in": "r²SCAN", "starting_structure": "a calculated one from the Alexandria database"}, "values": {"has_imaginary_modes": false, "highest_frequency_cm-1": 945, "optical_frequencies_at_gamma_cm-1": [54, 54, 125, 125, 127, 136, 136, 160, 187, 187, 211, 211, 226, 231, 231, 260, 260, 262, 262, 267, 282, 291, 295, 416, 504, 504, 504, 504, 508, 835], "highest_longitudinal_frequency_at_gamma_cm-1": 945, "frequencies_at_zone_boundary_cm-1": {"q = (0, 0, 1)": [28, 28, 44, 44, 73, 87, 127, 127, 135, 135, 170, 187, 187, 211, 211, 231, 231, 260, 260, 262, 262, 269, 281, 291, 296, 298, 480, 504, 504, 504, 504, 508, 945], "q = (1/2, 0, 1/2)": [91, 99, 108, 114, 114, 117, 136, 148, 170, 180, 190, 196, 206, 223, 223, 231, 248, 253, 260, 274, 318, 319, 332, 350, 351, 389, 396, 404, 481, 482, 588, 692, 815], "q = (1/2, 1/2, 0)": [106, 106, 121, 121, 127, 128, 143, 148, 148, 150, 150, 203, 212, 229, 234, 238, 241, 286, 287, 312, 314, 314, 318, 319, 324, 325, 441, 442, 497, 500, 620, 747, 822]}, "dispersion_cm-1": {"(ζ, 0, 0)": {"ζ = 0": [0, 0, 0, 54, 54, 125, 125, 127, 136, 136, 160, 187, 187, 211, 226, 226, 231, 231, 260, 260, 262, 267, 282, 291, 295, 374, 416, 504, 504, 504, 508, 624, 835], "ζ = 1/2*": [92, 98, 108, 114, 115, 117, 136, 148, 170, 180, 190, 197, 206, 223, 223, 233, 244, 255, 260, 274, 318, 319, 332, 350, 351, 389, 396, 404, 481, 482, 588, 692, 815], "ζ = 1": [28, 28, 44, 44, 73, 87, 127, 127, 135, 135, 170, 187, 187, 211, 211, 231, 231, 260, 260, 262, 262, 269, 281, 291, 296, 298, 480, 504, 504, 504, 504, 508, 945]}, "(ζ, ζ, 0)": {"ζ = 0": [0, 0, 0, 54, 54, 125, 125, 127, 136, 136, 160, 187, 187, 211, 226, 226, 231, 231, 260, 260, 262, 267, 282, 291, 295, 374, 416, 504, 504, 504, 508, 624, 835], "ζ = 1/4*": [64, 92, 98, 111, 114, 142, 150, 162, 162, 197, 208, 209, 210, 212, 225, 230, 231, 247, 257, 265, 274, 282, 304, 311, 364, 399, 409, 417, 496, 500, 574, 687, 817], "ζ = 1/2": [106, 106, 121, 121, 127, 128, 143, 148, 148, 150, 150, 203, 212, 229, 234, 238, 241, 286, 287, 312, 314, 314, 318, 319, 324, 325, 441, 442, 497, 500, 620, 747, 822]}, "(0, 0, ζ)": {"ζ = 0": [0, 0, 0, 54, 54, 125, 125, 127, 136, 136, 161, 187, 187, 211, 211, 231, 231, 260, 260, 262, 262, 267, 282, 291, 295, 298, 480, 504, 504, 504, 504, 508, 945], "ζ = 1/2*": [17, 17, 41, 50, 50, 112, 126, 126, 135, 135, 166, 187, 187, 211, 211, 231, 231, 260, 260, 262, 262, 268, 281, 291, 296, 298, 480, 504, 504, 504, 504, 508, 945], "ζ = 1": [28, 28, 44, 44, 73, 87, 127, 127, 135, 135, 170, 187, 187, 211, 211, 231, 231, 260, 260, 262, 262, 269, 281, 291, 296, 298, 480, 504, 504, 504, 504, 508, 945]}}, "density_of_states": {"bin_width_cm-1": 50, "percent_of_modes": [1, 7, 14, 12, 19, 12, 9, 5, 5, 6, 2, 2, 1, 1, 1, 0, 3, 0, 0]}, "mean_frequency_cm-1": 284, "mean_frequency_by_element_cm-1": {"La": 130, "Zr": 234, "O": 388, "S": 232}, "debye_temperature_of_the_mean_frequency_K": 546, "widest_gap_cm-1": 68, "branch_groups": [{"branches": 32, "range_cm-1": [0, 747], "kinetic_energy_percent": {"O": 44, "La": 19, "S": 19, "Zr": 19}}, {"branches": 1, "range_cm-1": [815, 945], "kinetic_energy_percent": {"O": 96}}], "zero_point_energy_meV_per_atom": 52.9, "vibrational_free_energy_meV_per_atom": {"50 K": 53, "100 K": 51, "200 K": 39, "298 K": 19, "600 K": -83, "1000 K": -274}, "vibrational_entropy_J_per_K_mol_atoms": {"50 K": 1.6, "100 K": 6.2, "200 K": 16.0, "298 K": 23.8, "600 K": 39.5, "1000 K": 51.9}, "isochoric_heat_capacity_J_per_K_mol_atoms": {"50 K": 3.6, "100 K": 10.3, "200 K": 17.8, "298 K": 20.9, "600 K": 23.7, "1000 K": 24.5}, "isochoric_specific_heat_at_298_K_J_per_g_K": 0.38, "mean_on_site_force_constant_N_per_m": {"La": 164, "Zr": 367, "O": 175, "S": 108}, "rms_displacement_along_one_axis_at_298_K_Å": null, "rms_displacement_along_one_axis_at_0_K_Å": null, "rms_displacement_by_axis_at_298_K_Å": null}, "ground_state": {"method": "r²SCAN", "program": "dft", "energy_above_hull_meV_per_atom": 0, "magnetic_order": "none"}, "notes_on_the_results": {"notes": ["No mode is imaginary at the wavevectors that were calculated. Between them the interpolation dips to 20i cm⁻¹ in a few modes, which is probably its own error. Calculated directly at q = (1/8, 0, 1/8), where it gave 15i, the lowest mode is 31 cm⁻¹.", "The zone's boundary is listed only where a wave doubles the cell. The softest mode there has 52% of its kinetic energy on La, 26% on Zr, 12% on S and 10% on O, and moves the atoms mostly perpendicular to c.", "The displacements are unsettled and may be far off, and the sums at 50 to 200 K are less sure than the rest, since they rest on the longest waves, which the interpolation makes too soft."]}, "run_times": {"this_property": ["r²SCAN single point, 2 runs (11 atoms): 13 s (200 k-points) and 20 s (160 k-points) on 4 vCPUs (AMD EPYC).", "r²SCAN single point, 44 runs: from 12 s (11 atoms, 200 k-points) to 1.9 min (88 atoms, 20 k-points) on 16 vCPUs, summing to 28 min.", "r²SCAN DFPT permittivity and Born charges with their ground state (11 atoms, 100 k-points, further k-points of its own for the field's response): 11 s on 16 vCPUs (AMD EPYC).", "phonopy, phonon spectrum and thermal properties from given force constants (11 atoms): 8 s on 4 vCPUs (Intel Xeon).", "phonopy, phonon density of states from given force constants (11 atoms): 4 s on 4 vCPUs (Intel Xeon).", "phonopy, phonon dispersion from given force constants (11 atoms): 2 s on 4 vCPUs (Intel Xeon).", "Together these used 7.6 vCPU-hours."]}}